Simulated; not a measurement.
{"formula": "C6H6ClCuNO3", "space_group": "P-1", "property": "effective masses", "method": {"name": "r²SCAN+rVV10 without spin–orbit coupling or phonons, as the bare bands' conductivity masses, averaged over each edge's carriers at 300 K", "program": "The DFT code and BoltzTraP2 26.3.1"}, "notes": ["A carrier's mass is the harmonic mean over directions.", "The distance to the next band is the least at one k-point, among the states within 0.1 eV of the edge.", "The moments are held in their order, which a real crystal may have lost at 300 K. Another order, even of nearly the same energy, can halve or double a heavy mass.", "Values are capped at 50 mₑ. A heavier mass is only rough, and the interpolation's noise can make it far too light.", "Coordinates of k are in the reciprocal axes of the conventional cell.", "The remaining notes are on the crystal's structure and ground state.", "r²SCAN binds monovalent Cu in oxides too weakly against divalent Cu and the metal, by about 0.1 eV for each Cu atom in our test against measurement. So it makes Cu₂O unstable against CuO and Cu, though the real one is stable. r²SCAN binds monovalent Cu in halides too weakly against divalent Cu and the metal, by 0.3 to 0.5 eV for each Cu atom in our tests against measurement. So it makes the real CuCl, CuBr and CuI unstable, and halides with less Cu too stable.", "Without a U, the gap in r²SCAN+rVV10 of a compound with moments on an open d shell can be several times too narrow.", "r²SCAN+rVV10 can choose the wrong magnetic order, or give one to a crystal that really has none."], "caution": "Some of these results are doubtful; see the notes after them.", "values": {"electron_mass_mₑ": 43, "electron_masses_by_direction_mₑ": {"along a": 16, "at 15° from [01−1]": "over 50", "at 16° from the normal to the ac plane": "over 50"}, "electron_density_of_states_mass_mₑ": 12, "effective_density_of_conduction_states_at_300_K_per_cm3": 1.1e+21, "conduction_bottom_at": "zone-boundary point k = (0, 0.5, 0)", "distance_to_the_next_conduction_band_of_its_spin_eV": 0.09, "hole_mass_mₑ": 4.0, "hole_masses_by_direction_mₑ": {"along a": 1.3, "at 11° from the normal to the ab plane": "over 50", "at 12° from the normal to the ac plane": "over 50"}, "hole_density_of_states_mass_mₑ": 7.2, "effective_density_of_valence_states_at_300_K_per_cm3": 4.9e+20, "valence_top_at": "zone-boundary point k = (0, 0.5, −0.5)", "distance_to_the_next_valence_band_of_its_spin_eV": 0.21}, "structure": {"cell": {"a": 7.304, "b": 9.684, "c": 11.587, "alpha": 110.93, "beta": 103.81, "gamma": 97.27}, "sites": [["N", "2i", 0.2682, 0.3885, 0.1144], ["N", "2i", 0.228, 0.6071, 0.8782], ["H", "2i", 0.2192, 0.1636, 0.7016], ["H", "2i", 0.1877, 0.174, 0.5663], ["H", "2i", 0.1847, 0.1787, 0.9614], ["H", "2i", 0.1618, 0.0339, 0.1012], ["H", "2i", 0.1524, 0.521, 0.5611], ["H", "2i", 0.1447, 0.4038, 0.7183], ["H", "2i", 0.3356, 0.9571, 0.8825], ["H", "2i", 0.3533, 0.5894, 0.277], ["H", "2i", 0.3414, 0.4623, 0.4295], ["H", "2i", 0.3088, 0.8197, 0.0276], ["H", "2i", 0.522, 0.0659, 0.6346], ["H", "2i", 0.5097, 0.1688, 0.5538], ["Cu", "2i", 0.1456, 0.8784, 0.3957], ["Cu", "2i", 0.2495, 0.4989, 0.9971], ["C", "2i", 0.2181, 0.236, 0.0655], ["C", "2i", 0.2049, 0.1569, 0.1428], ["C", "2i", 0.2725, 0.8285, 0.6232], ["C", "2i", 0.1886, 0.5922, 0.6634], ["C", "2i", 0.1839, 0.5256, 0.7505], ["C", "2i", 0.2464, 0.7494, 0.7103], ["C", "2i", 0.2471, 0.2379, 0.276], ["C", "2i", 0.2332, 0.1573, 0.3636], ["C", "2i", 0.2896, 0.8342, 0.8432], ["C", "2i", 0.3125, 0.467, 0.2426], ["C", "2i", 0.3047, 0.3955, 0.3263], ["C", "2i", 0.2761, 0.7594, 0.9237], ["O", "2i", 0.1265, 0.1245, 0.6144], ["O", "2i", 0.1539, 0.7686, 0.5081], ["O", "2i", 0.4076, 0.9435, 0.6709], ["O", "2i", 0.1404, 1.0198, 0.3091], ["O", "2i", 0.3131, 0.2314, 0.4838], ["O", "2i", 0.4, 0.8584, 0.3851], ["Cl", "2i", 0.0446, 0.6715, 0.1364], ["Cl", "2i", 0.4535, 0.3247, 0.8692]], "relaxed_in": "r²SCAN+rVV10", "starting_structure": "a measured one from the Crystallography Open Database"}, "ground_state": {"method": "r²SCAN+rVV10", "program": "dft", "energy_above_hull_meV_per_atom": 192, "magnetic_order": "antiferromagnetic"}, "notes_on_the_results": {"notes": ["Electrons, whose edge lies at the zone-boundary point k = (0, 0.5, 0): 16.0 mₑ along a, 190 at 15° from [01−1] and 360 at 16° from the normal to the ac plane, with a harmonic mean of 42.7. Their density-of-states mass, with all bands and valleys, is 12.1 mₑ. At the edge's own wavevector, the next band of its spin lies 0.12 eV higher. Among the states within 0.1 eV of the edge, that vertical distance falls to about 0.09 eV.", "The valence band comes within 0.02 eV of its top at the zone-boundary point k = (0, 0.5, 0) too.", "Holes, whose edge lies at the zone-boundary point k = (0, 0.5, −0.5): 1.34 mₑ along a, 2000 at 11° from the normal to the ab plane and 3800 at 12° from the normal to the ac plane, with a harmonic mean of 4.01. Their band comes within 0.02 eV of that edge at the zone-boundary point k = (0, 0.5, 0), where the gap counts as direct. Their density-of-states mass, with all bands and valleys, is 7.22 mₑ. At the edge's own wavevector, the next band of its spin lies 0.26 eV lower. Among the states within 0.1 eV of the edge, that vertical distance falls to about 0.21 eV.", "HSE06 puts the conduction bottom at zone-boundary point k = (0, 0, 0.5), so the electrons' masses may differ from these.", "HSE06 puts the valence top at zone-boundary point k = (0, 0, 0.5), so the holes' masses may differ from these.", "The gap of these bands, 1.17 eV, is well under HSE06's, 3.27, but HSE06 can overstate the gaps of such compounds, so either may be the nearer.", "The remaining notes are on the crystal's structure and ground state.", "The crystal's relaxation moved far from the starting structure.", "Its volume ends 8% smaller and its cell's b ends 8% shorter than in the measured structure from which it began."], "on_the_method": {"known_error": "We have no test on magnets or on bands as narrow as its electrons' and holes', whose masses depend strongly on the functional, and whose real carriers often hop as small polarons."}}, "run_times": {"this_property": ["r²SCAN+rVV10 single point with band energies, 4 runs (72 atoms, 60 k-points, spin-polarised): from 2.3 min (bands at 43 k-points) to 6.9 min (bands at 320 k-points) on 16 vCPUs (AMD EPYC), summing to 21 min.", "BoltzTraP2, band interpolation and Boltzmann transport (72 atoms, 10 bands, 190 irreducible k-points): 3 s on 4 vCPUs (AMD EPYC).", "Together these used 5.7 vCPU-hours."]}}